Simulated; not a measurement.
{"formula": "Ba2ZnWO6", "space_group": "Fm-3m", "property": "Seebeck coefficient against doping and temperature", "of": {"carriers": "electrons"}, "method": {"name": "Boltzmann equation at a constant relaxation time, on HSE06's bands with spin–orbit coupling, as our own script fitted them to its levels and r²SCAN's", "program": "The DFT code and BoltzTraP2 26.3.1"}, "notes": ["BoltzTraP2 interpolated the bands from 115 k-points that symmetry leaves distinct, and misses further points near the edges by about 2 meV.", "Each mass is that of one parabolic band with as many electrons and the same conductivity or Seebeck coefficient.", "While one sign of carrier conducts, the coefficient depends on how the relaxation time changes with energy, and not on its length. The second set of values has scattering in proportion to the density of states, which in doped crystals missed measurements by more, nearly always falling short, and sometimes had the wrong sign.", "Doping only moves the Fermi level in the static crystal's bands, which is crude at 10²¹ per cm³. Phonon drag and polarons are left out, and whether the crystal can be so doped or so heated isn't calculated.", "The remaining notes are on the crystal's structure and ground state.", "In a wide-gap oxide of Ti, V, Nb, Ta, Mo or W, the gap in r²SCAN is typically 0 to 15% below the measured edge of absorption, by our tests."], "caution": "Some of these results are doubtful; see the notes after them.", "values": {"net_doping_per_cm3": [1e+18, 1e+19, 1e+20, 1e+21], "seebeck_coefficient_microvolt_per_K": {"300 K": [-658, -460, -266, -102], "600 K": [-745, -546, -349, -161], "900 K": [-786, -588, -390, -195]}, "seebeck_coefficient_with_scattering_by_density_of_states_microvolt_per_K": {"300 K": [-601, -404, -213, -58], "600 K": [-687, -489, -292, -106], "900 K": [-735, -537, -339, -146]}, "conductivity_over_relaxation_time_1e18_per_ohm_m_s": {"300 K": [0.017, 0.17, 1.7, 16], "600 K": [0.014, 0.14, 1.4, 13], "900 K": [0.011, 0.11, 1.1, 10]}, "fermi_level_above_the_conduction_band_bottom_eV": {"300 K": [-0.13, -0.07, -0.01, 0.09], "600 K": [-0.33, -0.21, -0.09, 0.06], "900 K": [-0.55, -0.37, -0.19, 0.0]}, "conductivity_mass_in_electron_masses": {"300 K": [1.6, 1.6, 1.6, 1.8], "600 K": [1.9, 1.9, 2.0, 2.2], "900 K": [2.5, 2.5, 2.6, 2.8]}, "seebeck_mass_in_electron_masses": {"300 K": [3.6, 3.6, 3.6, 3.7], "600 K": [3.5, 3.5, 3.5, 3.4], "900 K": [3.2, 3.2, 3.2, 3.1]}, "highest_power_factor_over_relaxation_time_1e10_W_per_m_K2_s": {"300 K": 17, "600 K": 34, "900 K": 38}, "doping_at_that_power_factor_per_cm3": {"300 K": 5e+20, "600 K": 9e+20, "900 K": 1e+21}, "seebeck_coefficient_at_that_power_factor_microvolt_per_K": {"300 K": -139, "600 K": -170, "900 K": -195}, "gap_of_these_bands_eV": 4.46}, "structure": {"cell": {"a": 8.126}, "sites": [["Ba", "8c", 0.25, 0.25, 0.25], ["Zn", "4a", 0, 0, 0], ["W", "4b", 0.5, 0.5, 0.5], ["O", "24e", 0.2627, 0, 0]], "relaxed_in": "r²SCAN", "starting_structure": "a calculated one from the Materials Project"}, "ground_state": {"method": "r²SCAN", "program": "dft", "energy_above_hull_meV_per_atom": 0, "magnetic_order": "none"}, "notes_on_the_results": {"notes": ["The bands are r²SCAN's, corrected by a fit to HSE06's own levels at 52 k-points. Near the edges the fit misses a point that is left out of it by about 4 meV, on average.", "The bands have a gap of 4.46 eV, against a gap of 3.35 eV in r²SCAN with spin–orbit coupling.", "Within 0.3 eV of their bottom, the conduction bands have minima at X (3 valleys) and at Γ (one valley, 0.24 eV higher). Valleys with a barrier of under 15 meV between them count as one.", "The highest power factor is sought among the dopings of 10¹⁷ to 10²¹ per cm³ that give the coefficient the carriers' own sign, and leave the Fermi level within 0.5 eV of the gap. At 900 K it is still rising at one of those limits."], "on_the_method": {"known_error": "In our only tests with gaps over 1 eV in r²SCAN, on three oxides and TiCoSb, whose gaps reach 2.2 eV, it fell short of all 14 measured coefficients, typically by a third."}}, "run_times": {"this_property": ["r²SCAN+SOC single point with band energies, 5 runs (10 atoms, 4×4×4 k-mesh): from 13 s (bands at 7 k-points) to 24 s (bands at 20 k-points) on 4 vCPUs, summing to 90 s.", "r²SCAN+SOC single point with band energies (10 atoms, 4×4×4 k-mesh, bands at 103 k-points): 18 s on 16 vCPUs (AMD EPYC).", "Gaussian-process model of a hybrid's correction to the bands, 3 runs: 1 to 2 s each on 4 vCPUs (AMD EPYC), summing to 4 s.", "HSE06+SOC single point with band energies, 2 runs (10 atoms, 3×3×3 k-mesh, light settings): 55 s (bands at 20 k-points) and 88 s (bands at 28 k-points) on 16 vCPUs (AMD EPYC).", "BoltzTraP2, band interpolation and Boltzmann transport (10 atoms, 11 bands, 115 irreducible k-points): 8 s on 4 vCPUs (AMD EPYC).", "BoltzTraP2, band interpolation and search for valleys (10 atoms, 11 bands, 115 irreducible k-points): 4 s on 4 vCPUs (AMD EPYC).", "Together these used 50 vCPU-minutes."]}}